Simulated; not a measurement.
{"formula": "SrTaO2N", "space_group": "Cc", "property": "second-order optical susceptibility", "method": {"name": "r²SCAN perturbation theory to third order, for the electrons at low frequency with the ions held", "program": "The DFT code, with our own scripts for the figures over directions", "known_error": "In our tests on 17 crystals with gaps over 1.5 eV in r²SCAN, a main entry was typically 15% from the one measured with infrared light and at worst 3 times it, in NaNO₂, and small entries were far rougher."}, "notes": ["The response has local fields but no excitons, and keeps r²SCAN's own gap, which is about 1.7 eV on its k-mesh, though a mesh can miss the band edges.", "d is half of χ⁽²⁾, in Voigt's notation with x along a, y along b and z normal to both. Symmetry, and Kleinman's at low frequency, gives the entries that aren't listed, and all change sign in the inverted crystal.", "A powder's d is Kurtz and Perry's root mean square over orientations, which ignores phase matching. The largest d is a size, without its sign.", "The values leave out spin–orbit coupling.", "The remaining notes are on the crystal's structure and ground state.", "The gap in r²SCAN is typically 20 to 30% too narrow, by our tests."], "values": {"powder_d_pm_per_V": 13.0, "largest_d_with_pump_and_harmonic_polarised_alike_pm_per_V": 26.6, "light_polarised_for_that_d": "at θ = 39° from z and φ = 180° from x", "d_pm_per_V": {"d33": -14.1, "d31": -9.64, "d13": 8.61, "d32": -5.51, "d11": 5.24, "d12": 2.81}, "refractive_indices_for_light_polarised": {"at θ = 55° from z and φ = 0° from x": 2.279, "along b": 2.468, "along c": 2.639}, "miller_ratio_pm_per_V": 0.099}, "structure": {"cell": {"a": 9.792, "b": 5.763, "c": 5.744, "beta": 125.68}, "sites": [["Sr", "4a", 0, 0.2493, 0], ["Ta", "4a", 0.2479, 0.2666, 0.7511], ["O", "4a", 0.2151, 0.0046, 0.4352], ["O", "4a", 0.4929, 0.1993, 0.971], ["N", "4a", 0.267, 0.4959, 0.0048]], "relaxed_in": "r²SCAN", "starting_structure": "a calculated one from the Open Quantum Materials Database"}, "ground_state": {"method": "r²SCAN", "program": "dft", "energy_above_hull_meV_per_atom": 0, "magnetic_order": "none"}, "notes_on_the_results": {"notes": ["Miller's ratio is the powder's d over the cube of the mean linear susceptibility. The run bounds its own numerical error at 0.01 pm/V in an entry of d.", "The remaining notes are on the crystal's structure and ground state.", "The crystal's relaxation began in space group P1 with 10 atoms in the primitive cell, and ended within 0.03 Å of the higher symmetry of space group Cc."]}, "run_times": {"this_property": ["r²SCAN DFPT Raman tensors and χ⁽²⁾ with their ground state (10 atoms, 4×4×4 k-mesh, 7×7×7 k-mesh for the density and further k-points of its own for the field's response): 3.7 min on 16 vCPUs (AMD EPYC)."]}}